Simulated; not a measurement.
{"formula": "ZrRh4Zn2Sn", "space_group": "P4/mmm", "property": "band gap", "method": {"name": "HSE06, without phonons or spin–orbit coupling", "program": "dft", "known_error": "In our tests HSE06 closed several narrow gaps, of up to 0.3 eV, and an optical one of 0.75 eV. A zero can also be false where the real crystal has a lower symmetry."}, "structure": {"cell": {"a": 4.308, "c": 6.513}, "sites": [["Zr", "1a", 0, 0, 0], ["Rh", "4i", 0, 0.5, 0.2553], ["Zn", "1b", 0, 0, 0.5], ["Zn", "1c", 0.5, 0.5, 0], ["Sn", "1d", 0.5, 0.5, 0.5]], "relaxed_in": "r²SCAN", "starting_structure": "a calculated one from the Open Quantum Materials Database"}, "values": {"band_gap_eV": 0.0, "band_gap_with_spin_orbit_eV": null}, "ground_state": {"method": "r²SCAN", "program": "dft", "energy_above_hull_meV_per_atom": 0, "band_gap_eV": 0.0, "band_gap_with_spin_orbit_eV": 0.0, "magnetic_order": "none"}, "notes_on_the_results": {"notes": ["HSE06 with spin–orbit coupling wasn't run, since so plain a metal would have no gap with it either."]}, "run_times": {"this_property": ["HSE06 single point with band energies (8 atoms, 128 k-points, bands at 5 k-points): 83 s on 16 vCPUs (AMD EPYC)."]}}